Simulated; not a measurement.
{"formula": "AgIn3P2Se2", "space_group": "P-4m2", "property": "refractive index and optical absorption", "method": {"name": "r²SCAN+rVV10 by independent particles, moved to HSE06's gap, without excitons, local fields, phonons or spin–orbit coupling", "program": "dft", "known_error": "In our tests on 54 crystals with direct gaps over 1.2 eV, it missed the refractive index measured below the gap by 3% on average, while Abbe numbers were about a quarter too high, and absorption near the edge was often only half the measured."}, "notes": ["The onsets share the error of HSE06's gap. In our tests on 80 compounds of Cu or Ag, HSE06 missed the measured gap by 0.35 eV on average, and was usually too narrow.", "The remaining notes are on the crystal's structure and ground state.", "r²SCAN+rVV10 puts Cu's and Ag's filled d levels too high, so such a compound's gap is typically 0.6 to 1.1 eV too narrow, and can close."], "caution": "Some of these results are doubtful; see the notes after them.", "values": {"refractive_index_at_long_wavelengths": 2.89, "electronic_permittivity": 8.34, "refractive_index_at_589_nm": 3.11, "refractive_index_at_589_nm_by_polarisation": {"across c": 3.07, "along c": 3.19}, "birefringence_at_long_wavelengths": 0.026, "birefringence_at_589_nm": 0.118, "abbe_number": null, "onset_of_direct_absorption_at_1_per_μm_eV": 0.98, "onset_above_band_gap_eV": 0.04, "onset_of_direct_absorption_at_10_per_μm_eV": 2.25, "direct_absorption_at_589_nm_per_μm": 6.4, "efficiency_of_an_ideal_solar_cell_0.5_μm_thick_by_direct_absorption_percent": 28.5}, "structure": {"cell": {"a": 4.173, "c": 12.184}, "sites": [["Ag", "1a", 0, 0, 0], ["In", "1d", 0, 0, 0.5], ["In", "2f", 0.5, 0.5, 0.2598], ["P", "2g", 0, 0.5, 0.3796], ["Se", "2g", 0, 0.5, 0.8686]], "relaxed_in": "r²SCAN+rVV10", "starting_structure": "a calculated one, made by putting other elements into a structure from the Materials Project or the Crystallography Open Database and relaxing it with the learned potential PET-OMat"}, "ground_state": {"method": "r²SCAN+rVV10", "program": "dft", "energy_above_hull_meV_per_atom": 12, "magnetic_order": "none"}, "notes_on_the_results": {"notes": ["Every transition is moved up by 0.51 eV, which makes the least direct gap 0.94 eV, as in HSE06. That is also its band gap.", "The transition across r²SCAN+rVV10's least direct gap, at Γ, is allowed: its Kane energy 2|p|²/m is 4.3 eV, as a mean over polarisations (6.4 across c and 0.00 along c). That is summed over the 2 transitions within about 0.03 eV of the lowest.", "Some polarisation reaches 1 per μm at 0.96 eV, and at 1.30 eV all of them do, a spread of 0.33 eV. By axis, it is first reached at 0.96 eV across c and 1.30 eV along c.", "Up to 8 eV, the mean ε₂, smoothed, has a peak of 11 at 4.8 eV.", "Light of 589 nm lies above the direct gap, so the index there is the real part of a complex one, which we haven't tested and which can change fast with the wavelength. The mean index rises by 0.1422 from 656 to 486 nm, for an Abbe number of 14.9, which doesn't count, since the crystal absorbs at or near those wavelengths.", "Sunlight (AM1.5G) offers 51.3 mA/cm² above the band gap of 0.94 eV, of which a film 500 nm thick on a mirror, with no reflection at its front, absorbs 47.4. With only the radiative loss of a perfect absorber with that gap, a film's efficiency would be 28.5%. That is as uncertain as the absorption near the edge.", "The shift exceeds the gap that it corrects, so the strength of the absorption near the edge is uncertain."]}, "run_times": {"this_property": ["HSE06 single point, 2 runs (8 atoms, 147 k-points): 57 to 63 s each on 16 vCPUs (Intel Xeon).", "r²SCAN+rVV10 single point with independent-particle optics, 2 runs (8 atoms, 144 k-points): 26 s (1 k-point for the optics, 11 empty bands) and 2.4 min (39 empty bands) on 4 vCPUs (Intel Xeon).", "Together these used 43 vCPU-minutes."]}}